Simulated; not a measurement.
{"formula": "Sr2Ag4In3Ga", "space_group": "P-4m2", "property": "Bader charges", "method": {"name": "r²SCAN, with Bader's analysis of the density", "program": "our DFT code", "known_error": "In our tests on over 100 crystals, our DFT code's and VASP's mean charges of an element differed by 0.01 e in the median, and by about 0.3 e at most, in perchlorates, where our DFT code's match a calculation with all the electrons."}, "notes": ["Sites are numbered by element in the order of the structure's list, and are given only where an element's atoms differ by 0.05 e or more.", "A Bader charge is not an oxidation state: in a salt it's usually smaller, and in an alloy it also counts how the atoms share the space.", "Our own script averages the atoms' charges, and gives any maximum of the density on a bond between two like atoms of a non-metal or metalloid to those atoms.", "Electrons between the atoms, as in an electride, count as an atom's unless the density has a maximum there."], "structure": {"cell": {"a": 4.583, "c": 11.699}, "sites": [["Sr", "2g", 0, 0.5, 0.2558], ["Ag", "1a", 0, 0, 0], ["Ag", "1b", 0.5, 0.5, 0], ["Ag", "2g", 0, 0.5, 0.6309], ["In", "1c", 0.5, 0.5, 0.5], ["In", "2g", 0, 0.5, 0.8656], ["Ga", "1d", 0, 0, 0.5]], "relaxed_in": "r²SCAN", "starting_structure": "a calculated one from the Alexandria database"}, "values": {"mean_charges_e": {"Sr": 1.41, "Ag": -0.65, "In": -0.03, "Ga": -0.12}, "charges_of_unlike_sites_e": {"Ag1": -0.53, "Ag2": -0.52, "Ag3": -0.78, "In1": 0.07, "In2": -0.08}, "mean_basin_volumes_Å3": {"Sr": 20.9, "Ag": 25.8, "In": 26.1, "Ga": 22.5}}, "ground_state": {"method": "r²SCAN", "program": "our DFT code", "energy_above_hull_meV_per_atom": 63, "magnetic_order": "none"}, "run_times": {"this_property": ["Our DFT code, r²SCAN single point with Bader charges (10 atoms, 384 k-points): 41 s on 4 vCPUs (AMD EPYC)."]}}